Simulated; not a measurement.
{"formula": "BaAu2P4", "space_group": "Fddd", "property": "band gap", "method": {"name": "HSE06, without phonons or spin–orbit coupling, but for the values that name the coupling", "program": "dft"}, "notes": ["HSE06's band edges were sought on its k-mesh, at points where the ground state's bands lie at or near their edges, and where its own levels pointed to a narrower gap. So a place that symmetry doesn't fix is usually taken from those bands, and is only rough.", "The change that spin–orbit coupling makes to the gap is from HSE06 made self-consistent with it.", "In our tests on 16 gaps under 4 eV, HSE06 with the coupling was 0.2 eV narrower than measured on average, and it can be 1 eV narrower in an ionic crystal.", "Coordinates of k are in the reciprocal axes of the conventional cell."], "values": {"band_gap_eV": 0.68, "gap_type": "indirect", "valence_top_at": "zone-boundary point k = (0.5, 0.5, 0.5)", "conduction_bottom_at": "near k = (0.71, 0, 0)", "least_direct_gap_eV": 1.09, "least_direct_gap_at": "near k = (0.7, 0.08, 0)", "band_gap_with_spin_orbit_eV": 0.74, "least_direct_gap_with_spin_orbit_eV": 1.13}, "structure": {"origin_choice": 2, "cell": {"a": 6.464, "b": 9.048, "c": 22.311}, "sites": [["Ba", "8a", 0.125, 0.125, 0.125], ["Au", "16g", 0.125, 0.125, 0.2891], ["P", "32h", 0.0639, 0.0115, 0.546]], "relaxed_in": "r²SCAN", "starting_structure": "a measured one from the Crystallography Open Database"}, "ground_state": {"method": "r²SCAN", "program": "dft", "energy_above_hull_meV_per_atom": 0, "band_gap_eV": 0.46, "band_gap_with_spin_orbit_eV": 0.51, "magnetic_order": "none"}, "notes_on_the_results": {"on_the_method": {"known_error": "In our tests on 27 semiconductors to which it gave under 1 eV, HSE06 missed the measured gap by 0.2 eV on average."}}, "run_times": {"this_property": ["HSE06 single point with band energies, 2 runs (14 atoms): 68 s (15 k-points, bands at 3 k-points) and 2.1 min (63 k-points, bands at 5 k-points) on 16 vCPUs (AMD EPYC).", "HSE06+SOC single point with band energies (14 atoms, 15 k-points, bands at 3 k-points): 6.3 min on 16 vCPUs (AMD EPYC).", "Together these used 2.5 vCPU-hours."]}}